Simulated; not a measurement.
{"formula": "Nd4MgIr", "space_group": "F-43m", "property": "plasma frequency and Fermi velocity", "method": {"name": "r²SCAN", "program": "Our DFT code and BoltzTraP2 26.3.1", "known_error": "In our tests on 28 metals, its plasma frequencies missed the measured ones by 13% in the median and were mostly too high, most of all in the magnets Fe and FeSn, at 1.7 and 2.6 times the measured."}, "notes": ["BoltzTraP2 interpolated the bands from 84 irreducible k-points. The sums over the Fermi surface are at 300 K, without spin–orbit coupling. The plasma frequency is Drude's, unscreened. All electrons are taken to have one mean free path λ, which isn't calculated. Correlations that make electrons heavier are left out.", "The remaining notes are on the crystal's structure and ground state.", "Nd is calculated as trivalent, with its 4f electrons held in the core, so their moment and levels are left out. Its PAW file is pslibrary's, regenerated with an added f projector that was set by agreement with VASP.", "The ground state's values with spin–orbit coupling are our DFT code's without it, plus the changes that VASP finds in r²SCAN, since our DFT code can't add it with our PAW files that hold 4f electrons in the core."], "values": {"plasma_frequency_eV": 1.72, "rms_fermi_velocity_1e5_m_per_s": 2.05, "resistivity_times_mean_free_path_1e-16_ohm_m2": 37.1}, "structure": {"cell": {"a": 14.161}, "sites": [["Nd", "16e", 0.0958, 0.0958, 0.0958], ["Nd", "24f", 0.3113, 0, 0], ["Nd", "24g", 0.5615, 0.25, 0.25], ["Mg", "16e", 0.3284, 0.3284, 0.3284], ["Ir", "16e", 0.8913, 0.8913, 0.8913]], "relaxed_in": "r²SCAN", "starting_structure": "a calculated one from the Materials Project"}, "ground_state": {"method": "r²SCAN", "program": "our DFT code", "energy_above_hull_meV_per_atom": 0, "magnetic_order_without_4f_moments": "none"}, "notes_on_the_results": {"notes": ["On their own k-mesh, these sums have 0.79 states per eV and atom at the Fermi level."]}, "run_times": {"this_property": ["Our DFT code, r²SCAN single point with band energies, 7 runs (24 atoms, 4×4×4 k-mesh): from 15 s (bands at 10 k-points) to 3.2 min (bands at 320 k-points) on 16 vCPUs (AMD EPYC), summing to 11 min.", "BoltzTraP2, band interpolation and Boltzmann transport, 4 runs (24 atoms, 15 bands): from 3 s (10 irreducible k-points) to 4 s (84 irreducible k-points) on 4 vCPUs (AMD EPYC), summing to 14 s.", "Together these used 2.9 vCPU-hours."]}}